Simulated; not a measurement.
{"formula": "PbLuF5", "space_group": "C2/c", "property": "refractive index and optical absorption", "method": {"name": "r²SCAN by independent particles, moved to HSE06's gap, without excitons, local fields, phonons or spin–orbit coupling", "program": "dft", "known_error": "In our tests on 54 crystals with direct gaps over 1.2 eV, it missed the refractive index measured below the gap by 3% on average, while Abbe numbers were about a quarter too high, and absorption near the edge was often only half the measured."}, "notes": ["If p, d or f levels of Pb form a band edge, spin–orbit coupling mixes them, which can shrink the spread between polarisations.", "r²SCAN puts lutetium's filled 4f level too high, so it may form the valence top here or mix into it, where a real crystal's doesn't.", "The onsets share the error of HSE06's gap. In our tests on ten halides of Tl or Pb, HSE06 without spin–orbit coupling missed the measured gap by 0.3 eV on average, either way.", "In our tests on five halides of Tl or Pb, HSE06's gap with the coupling was 0.4 to 1.0 eV narrower than the measured one.", "Coordinates of k are in the reciprocal axes of the conventional cell.", "The remaining notes are on the crystal's structure and ground state.", "Without spin–orbit coupling, the gap in r²SCAN of a halide of Tl or Pb is typically about 10% too narrow.", "With spin–orbit coupling a gap in r²SCAN is usually too narrow, so it needn't be nearer the real one than the gap without."], "caution": "Some of these results are doubtful; see the notes after them.", "values": {"refractive_index_at_long_wavelengths": 1.72, "electronic_permittivity": 2.96, "refractive_index_at_589_nm": 1.74, "refractive_index_at_589_nm_by_polarisation": {"at 39° from a": 1.73, "along b": 1.74, "at 42° from c": 1.75}, "birefringence_at_long_wavelengths": 0.016, "birefringence_at_589_nm": 0.016, "abbe_number": 54, "onset_of_direct_absorption_at_1_per_μm_eV": 6.76, "onset_above_band_gap_eV": 0.24, "onset_of_direct_absorption_at_10_per_μm_eV": 7.0, "direct_absorption_at_589_nm_per_μm": 0, "efficiency_of_an_ideal_solar_cell_0.5_μm_thick_by_direct_absorption_percent": 0.0}, "structure": {"cell": {"a": 4.274, "b": 15.666, "c": 5.698, "beta": 93.03}, "sites": [["Pb", "4e", 0, 0.1748, 0.25], ["Lu", "4e", 0, 0.4254, 0.25], ["F", "4e", 0, 0.8801, 0.25], ["F", "8f", 0.0097, 0.3128, 0.0072], ["F", "8f", 0.2304, 0.4641, 0.5967]], "relaxed_in": "r²SCAN", "starting_structure": "a calculated one, made by putting other elements into a structure from the Materials Project or the Crystallography Open Database and relaxing it with the learned potential PET-OMat"}, "ground_state": {"method": "r²SCAN", "program": "dft", "energy_above_hull_meV_per_atom": 12, "magnetic_order": "none"}, "notes_on_the_results": {"notes": ["Every transition is moved up by 1.02 eV, which makes the least direct gap 6.75 eV, as in HSE06. The band gap in HSE06 is 6.52 eV, and without phonons nothing is absorbed between the two.", "The transition across r²SCAN's least direct gap, at a point near k = (0.03, 1, 0.35), is allowed: its Kane energy 2|p|²/m is 1.61 eV, as a mean over polarisations.", "Some polarisation reaches 1 per μm at 6.75 eV, and at 7.16 eV all of them do, a spread of 0.40 eV. The first polarisation lies perpendicular to the ab plane and the last perpendicular to the bc plane, 85° apart.", "Up to 14 eV, the mean ε₂, smoothed by 0.1 eV, has 5 peaks, of which the lowest in energy and the most prominent are 2.9 at 7.5 eV, 4.1 at 9.1 eV, 3.6 at 9.9 eV and 2.7 at 13.3 eV.", "Spin–orbit coupling, which is left out, narrows the least direct gap by 0.50 eV, and may move the onsets by as much."]}, "run_times": {"this_property": ["HSE06 single point with band energies (14 atoms, 36 k-points, bands at 8 k-points): 25 s on 16 vCPUs (AMD EPYC).", "r²SCAN single point with independent-particle optics (14 atoms, 108 k-points, 129 bands, k·p interpolation between the k-points): 63 s on 4 vCPUs (AMD EPYC).", "r²SCAN single point with independent-particle optics (14 atoms, 108 k-points, 1 k-point for the optics, 39 empty bands): 26 s on 4 vCPUs (AMD EPYC).", "Together these used 13 vCPU-minutes."]}}